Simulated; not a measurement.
{"material": "AlN with Zr on 6.25% of the cation sites and compensating vacancies on 2.08% of the cation sites, as a (0001) film at 0% biaxial strain", "series": ["AlN with 3 X on cation sites and 1 cation vacancy, in a cell of 48 formula units, as a film at 0% strain: the element X changes", "AlN with 3 Zr on cation sites and 1 cation vacancy, in a cell of 48 formula units, as a film: the strain changes"], "method": "Plane-wave PAW DFT in our DFT code, with static nuclei, in a neutral periodic cell of 48 formula units, Al44Zr3N48. Structures were searched with the learned potential PET-MAD, which also proposed the steps, and relaxed on r²SCAN+rVV10's forces at the k-point (¼, ¼, ¼). Values in r²SCAN, PBEsol and LDA are each relaxed again in that functional, on its own lattice, and HSE06's are single points on the r²SCAN+rVV10 structures. Energies, gaps and charges are taken on four k-points that include Γ, after a search for lower electronic states, which also tries spin in the main method, and in the others if the gap is narrow. A gap is between the last filled and the first empty level there, a defect's included. The smooth cutoff is centred at 570 eV, or 510 eV in HSE06. The film is a bulk cell with no surfaces, whose plane is held at this strain from the same composition's stress-free wurtzite phase (positive is tensile). Its height is free. The cations are in one fixed quasi-random arrangement. Coordinations are Hoppe's effective ones, with their weighted bond lengths. The dopants' and vacancies' sites aren't searched again in the reversed state, so it can differ in energy. Uniform reversal is a climbing elastic band on which the columns of atoms along c are held in step. The atoms are otherwise free. A barrier is its top over the starting state. That top wasn't tested for a second unstable direction, so a lower way may lie beside it. The polarisation is half the charge that a reversal moves along c, by Berry phases. Those phases, and the images' and the reversed state's energies, are at (¼, ¼, ¼). The steepest slope is the field along c at which the band's own path would run downhill throughout. Nothing is relaxed in a field, so it only estimates the intrinsic coercive field. Real films switch by nuclei and moving walls, at lower fields. The free path holds no atoms, and its barrier depends on the cell's size. It was searched with PET-MAD, on which its way between the saddles rests. The other methods have only the saddle that is highest in the main one.", "known_errors": ["The checks against measurements give mean differences, for r²SCAN+rVV10 unless another method is named. Our marks were set beforehand. A value's is in brackets, and changes between compositions or stresses have to be within 50% of their size, with 80% going the right way.", "The polarisation, against the remanent one of AlScN, AlBN, AlYN, AlGdN, GaScN and ZnMgO films: 7% off on 15 values (mark 10%); the changes are 37% off; 6 of 6 go the right way. This met our marks.", "The steepest slope of a uniform reversal's energy against its polarisation, in stress-free cells, against alloy films' coercive fields: 4.0 times as large on 9 values (mark 50%). This missed our marks. In clamped AlScN it's 6 times. Films switch by nuclei and moving walls.", "That slope's relative changes, against those of coercive fields: the changes are 39% off; 12 of 14 go the right way. This met our marks.", "Barriers have no measured values. Other dopants weren't checked, nor the effects of vacancies.", "VASP's r²SCAN+rVV10 differs by 1% on 6 barriers (of 228 meV per formula unit on average).", "In undoped crystals, on 24 barriers (of 409 meV per formula unit on average), the differences from the RPA are 3% for r²SCAN+rVV10, 4% for r²SCAN, 8% for PBEsol, 4% for LDA and 2% for HSE06.", "The free path is searched twice, the second time harder, and the lower sound one is kept. ", "Our DFT code warns that the Berry phases' mesh is coarse, but 2×2×4 k-points changed 7 polarisations by 0.2% at most.", "Another quasi-random arrangement of the dopants changed 12 uniform barriers by 4% on average, and 19 meV per formula unit at most."], "starting_state": {"r²SCAN+rVV10": {"a_A": 3.149, "c_A": 4.957, "c_over_a": 1.574, "mean_u": 0.3876, "least_and_most_buckling_of_a_column_A": [0.35, 0.62], "volume_per_cation_site_A3": 21.28, "by_element": {"Al": {"coordination": 4.0, "bond_A": 1.892, "bader_charge_e": 2.5}, "Zr": {"coordination": 3.9, "bond_A": 2.055, "bader_charge_e": 2.31}, "N": {"coordination": 3.9, "bond_A": 1.898, "bader_charge_e": -2.44}}, "mean_stress_in_the_plane_GPa": 0.0}, "gap_eV": {"r²SCAN+rVV10": 2.86, "HSE06": 3.71}}, "uniform_reversal": {"by the layered hexagonal structure": {"motion": "Each buckled layer flattens, and buckles the other way.", "barrier_meV_per_formula_unit": {"r²SCAN+rVV10": 329.8, "r²SCAN": 335.8, "PBEsol": 292.4, "LDA": 296.7, "HSE06": 324.9}, "polarisation_uC_per_cm2": {"r²SCAN+rVV10": 125.7, "r²SCAN": 125.7, "PBEsol": 124.2, "LDA": 125.9}, "steepest_slope_as_a_field_there_and_back_MV_per_cm": {"r²SCAN+rVV10": [31.0, 31.1], "r²SCAN": [31.1, 31.2], "PBEsol": [27.7, 27.7], "LDA": [28.8, 28.9]}, "reversed_state's_energy_meV_per_formula_unit": {"r²SCAN+rVV10": 0.1, "r²SCAN": 0.1, "PBEsol": 0.2, "LDA": 0.1}, "r²SCAN+rVV10": {"anions'_mean_travel_against_the_cations_A": 1.118, "effective_charge_of_an_anion_over_that_travel_e": -2.99, "images": {"charge_switched_uC_per_cm2": [0.0, 8.2, 20.5, 37.9, 61.3, 90.3, 125.8, 161.7, 190.3, 213.6, 231.0, 243.3, 251.4], "energy_meV_per_formula_unit": [0.0, 17.5, 65.9, 136.1, 219.0, 294.7, 330.0, 293.8, 218.9, 136.2, 66.0, 17.5, 0.1], "largest_force_left_eV_per_A": 0.04}}, "top": {"r²SCAN+rVV10": {"a_A": 3.149, "c_A": 4.436, "c_over_a": 1.409, "mean_u": 0.5, "least_and_most_buckling_of_a_column_A": [-0.06, 0.06], "volume_per_cation_site_A3": 19.05, "by_element": {"Al": {"coordination": 3.6, "bond_A": 1.837, "bader_charge_e": 2.52}, "Zr": {"coordination": 4.2, "bond_A": 2.021, "bader_charge_e": 2.31}, "N": {"coordination": 3.5, "bond_A": 1.845, "bader_charge_e": -2.46}}, "mean_stress_in_the_plane_GPa": -28.7}, "gap_eV": {"r²SCAN+rVV10": 2.84, "HSE06": 3.61}}}}, "lowest_free_path_found": {"search": "PET-MAD relaxed 10 paths, towards 1 reversed state. The one that was kept, by its r²SCAN+rVV10 top, began as the route by the layered hexagonal structure, taken by single columns. It has 20 high summits in PET-MAD, of which r²SCAN+rVV10 refined 1.", "barrier_meV_per_formula_unit": {"r²SCAN+rVV10": 81.0, "r²SCAN": 78.4, "PBEsol": 78.9, "LDA": 81.2, "HSE06": 78.4}, "r²SCAN+rVV10": {"barrier_eV_per_cell": 3.89, "barrier_over_the_lowest_uniform_one": 0.25, "columns_at_the_top": {"under a fifth of the way": 8, "on their way": 1, "over four fifths of the way": 15}}, "top": {"r²SCAN+rVV10": {"a_A": 3.149, "c_A": 4.996, "c_over_a": 1.586, "mean_u": 0.5338, "least_and_most_buckling_of_a_column_A": [-0.64, 0.62], "volume_per_cation_site_A3": 21.45, "by_element": {"Al": {"coordination": 3.9, "bond_A": 1.883, "bader_charge_e": 2.5}, "Zr": {"coordination": 4.0, "bond_A": 2.067, "bader_charge_e": 2.34}, "N": {"coordination": 3.8, "bond_A": 1.889, "bader_charge_e": -2.44}}, "mean_stress_in_the_plane_GPa": -2.1}, "gap_eV": {"r²SCAN+rVV10": 2.59, "HSE06": 3.44}}}, "changes": {"from": "AlN with Zr on 6.25% of the cation sites and compensating vacancies on 2.08% of the cation sites, stress-free", "the barrier to uniform reversal by the layered hexagonal structure, in meV per formula unit": {"r²SCAN+rVV10": 167.5, "r²SCAN": 165.0, "PBEsol": 161.0, "LDA": 167.1, "HSE06": 166.4, "methods_agree_on_the_sign": "yes"}, "the barrier on the lowest free path found, in meV per formula unit": {"r²SCAN+rVV10": 1.4, "r²SCAN": 1.2, "PBEsol": 1.8, "LDA": 2.0, "HSE06": 1.5, "methods_agree_on_the_sign": "too close to tell"}, "the polarisation that reverses by the layered hexagonal structure, in μC/cm²": {"r²SCAN+rVV10": 0.0, "r²SCAN": 0.0, "PBEsol": 0.0, "LDA": 0.0, "methods_agree_on_the_sign": "too close to tell"}}, "r²SCAN+rVV10_structure_at_the_top_by_the_layered_hexagonal_structure": {"cell_A": [[9.447, 0.0, 0.0], [0.0, 10.908, 0.0], [0.0, 0.0, 8.873]], "fractional_positions": {"Al": "0.9996 0.0026 0.9715; 0.1640 0.2550 0.9727; 0.0008 0.1683 0.2192; 0.1627 0.4195 0.2218; 0.9964 0.0025 0.4705; 0.1628 0.2573 0.4723; 0.9997 0.1698 0.7242; 0.1640 0.4196 0.7240; 0.9979 0.5010 0.9718; 0.1656 0.7473 0.9701; 0.0021 0.6648 0.2222; 0.1625 0.9142 0.2096; 0.9942 0.4970 0.4724; 0.1624 0.7451 0.4721; 0.0005 0.6642 0.7195; 0.1617 0.9158 0.7325; 0.3309 0.9998 0.9713; 0.5016 0.2470 0.9856; 0.3291 0.1690 0.2097; 0.5003 0.4134 0.2156; 0.5033 0.2541 0.4635; 0.3306 0.1681 0.7362; 0.3309 0.5021 0.9862; 0.4976 0.7491 0.9570; 0.3299 0.6683 0.2251; 0.5005 0.9169 0.2074; 0.3344 0.5000 0.4634; 0.5047 0.7448 0.4798; 0.3295 0.6699 0.7177; 0.5022 0.9169 0.7328; 0.6691 0.9986 0.9714; 0.8329 0.2477 0.9719; 0.6687 0.1645 0.2209; 0.8313 0.4119 0.1919; 0.6711 0.9994 0.4699; 0.8338 0.2512 0.4714; 0.6696 0.1628 0.7230; 0.8342 0.4175 0.7520; 0.8376 0.7532 0.9567; 0.8363 0.9188 0.2205; 0.6745 0.4961 0.4718; 0.8337 0.7501 0.4792; 0.6720 0.6678 0.7279; 0.8362 0.9194 0.7197", "Zr": "0.3324 0.0006 0.4714; 0.5096 0.4212 0.7490; 0.6688 0.6563 0.1935", "N": "0.0018 0.0026 0.2198; 0.1656 0.2527 0.2208; 0.0016 0.1674 0.4732; 0.1652 0.4217 0.4698; 0.0011 0.0033 0.7222; 0.1670 0.2531 0.7243; 0.0024 0.1667 0.9702; 0.1663 0.4199 0.9760; 0.9958 0.5005 0.2176; 0.1653 0.7497 0.2214; 0.9979 0.6633 0.4731; 0.1523 0.9093 0.4704; 0.9997 0.4999 0.7268; 0.1644 0.7519 0.7208; 0.0003 0.6676 0.9684; 0.1652 0.9153 0.9719; 0.3311 0.0002 0.2169; 0.4988 0.2446 0.2220; 0.3318 0.1813 0.4724; 0.4990 0.4176 0.4689; 0.3308 0.9991 0.7258; 0.5013 0.2373 0.7254; 0.3301 0.1660 0.9736; 0.4909 0.4120 0.9826; 0.3327 0.5018 0.2254; 0.4897 0.7544 0.2180; 0.3332 0.6686 0.4719; 0.5126 0.9097 0.4719; 0.3240 0.5070 0.7225; 0.4989 0.7500 0.7207; 0.3320 0.6678 0.9709; 0.4982 0.9180 0.9681; 0.6667 0.9974 0.2190; 0.8340 0.2456 0.2177; 0.6666 0.1650 0.4697; 0.8382 0.4111 0.4720; 0.6681 0.9974 0.7224; 0.8316 0.2492 0.7256; 0.6662 0.1633 0.9745; 0.8381 0.4118 0.9720; 0.6683 0.4819 0.2470; 0.8456 0.7557 0.2196; 0.6697 0.6668 0.4739; 0.8348 0.9172 0.4704; 0.6846 0.5073 0.6962; 0.8381 0.7541 0.7181; 0.6684 0.6766 0.9600; 0.8362 0.9189 0.9698"}}, "run_times": ["one route's r²SCAN+rVV10 relaxations and elastic bands in our DFT code, with starts and steps from PET-MAD (95 atoms): 431 s on 8 vCPUs (AMD EPYC 9755).", "a search for paths with PET-MAD, and its r²SCAN+rVV10 saddles in our DFT code, 2 runs (95 atoms): 2,096 to 6,697 s each on 16 vCPUs (Intel Xeon 6975P-C, Intel Xeon Platinum 8488C).", "r²SCAN+rVV10 single points in our DFT code, with a search for lower electronic states and Bader charges (95 atoms): 397 s on 8 vCPUs (AMD EPYC 9755).", "the phases, bands and saddle relaxed again in r²SCAN, in our DFT code, with steps from PET-MAD (95 atoms): 411 s on 8 vCPUs (AMD EPYC 9755).", "r²SCAN single points in our DFT code, with a search for lower electronic states (95 atoms): 181 s on 8 vCPUs (AMD EPYC 9755).", "the phases, bands and saddle relaxed again in PBEsol, in our DFT code, with steps from PET-MAD (95 atoms): 267 s on 8 vCPUs (AMD EPYC 9755).", "PBEsol single points in our DFT code, with a search for lower electronic states (95 atoms): 46 s on 8 vCPUs (AMD EPYC 9755).", "the phases, bands and saddle relaxed again in LDA, in our DFT code, with steps from PET-MAD (95 atoms): 273 s on 8 vCPUs (AMD EPYC 9755).", "LDA single points in our DFT code, with a search for lower electronic states (95 atoms): 37 s on 8 vCPUs (AMD EPYC 9755).", "HSE06 single points in our DFT code, with a search for lower electronic states (95 atoms): 22 s on one H100.", "r²SCAN+rVV10 single points in our DFT code, with a search for lower electronic states and Berry phases (95 atoms): 320 s on 8 vCPUs (AMD EPYC 9755).", "r²SCAN single points in our DFT code, with a search for lower electronic states and Berry phases (95 atoms): 399 s on 8 vCPUs (AMD EPYC 9755).", "PBEsol single points in our DFT code, with a search for lower electronic states and Berry phases (95 atoms): 74 s on 8 vCPUs (AMD EPYC 9755).", "LDA single points in our DFT code, with a search for lower electronic states and Berry phases (95 atoms): 77 s on 8 vCPUs (AMD EPYC 9755)."]}